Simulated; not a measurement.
{"title": "First ligand exchange, on hydroxylated α-Al₂O₃(0001), with 15.3 bridging OH per nm²: SiH₃(NiPr₂) binds at O–H and loses NiPr₂ as HNiPr₂", "sort": "first ligand exchange", "process": "Steps of this sort occur in a precursor's half-cycle of atomic layer deposition. These molecules and this surface are one of many combinations that were calculated for comparison, and need not be a working process.", "equation": "O–H* + SiH₃(NiPr₂) → O–SiH₃* + HNiPr₂", "notation": "A star marks what is bound to the surface. NiPr₂ is diisopropylamido.", "surface": "hydroxylated α-Al₂O₃(0001), with 15.3 bridging OH per nm²", "molecules": ["SiH₃(NiPr₂), (diisopropylamino)silane (DIPAS)", "HNiPr₂, diisopropylamine"], "series": [{"series": "on several surfaces: SiH₃(NiPr₂) binds at X–H and loses NiPr₂ as HNiPr₂", "what_changes": "the surface", "here": "hydroxylated α-Al₂O₃(0001), with 15.3 bridging OH per nm²"}, {"series": "on hydroxylated α-Al₂O₃(0001), with 15.3 bridging OH per nm²: SiH₃L binds at O–H and loses L as HL", "what_changes": "the ligand L", "here": "NiPr₂"}], "method": {"slab": "The slab was cut from the bulk crystal, with 4 Al–O₃–Al layers, of which the lowest is held. Each outer Al was replaced by three H. Its back is bare and relaxed. The cell has r²SCAN+rVV10's own lattice constants. For this record DFT relaxed all but the 35 held atoms of the slab's 154 (Al₄₉H₂₁O₈₄), in a periodic cell of 12.58 by 12.58 Å at 120° (1.37 nm²) that is 25 Å high.", "dft": "Plane-wave PAW DFT in our DFT code, with a cutoff of 540 eV (around which the plane waves fade out), the Γ point alone, Gaussian smearing of 0.01 eV and a dipole correction. Each gas is one molecule in a box, at the same cutoff. Structures were converged on r²SCAN+rVV10's own forces, to 0.03 eV/Å unless a doubt says otherwise, by our optimiser, in which a learned potential only chooses the next point. Each energy is then a single point with a search for lower electronic states, magnetic ones included. The values in HSE06-D3(BJ), rev-vdW-DF2, RPBE and ωB97M-V are such single points on r²SCAN+rVV10's structures, and not those methods' own minima or saddles. RPBE has no dispersion term, so can put a state that dispersion binds, as it does a large adsorbed molecule, far too high.", "search": "Paths were searched with the potential PET-MAD (PET-MAD-S 1.6, learned from r²SCAN without spin), with D3(BJ) added. From 9 choices of reacting atoms it relaxed 209 poses with the bonds half made, tried to climb from 32 of them to saddles, and drove the bonds from 20 other starts, and found 34 paths, repeats included. The choices were of these sorts: at an OH bonded to two Al, with that group's own hydrogen; at an OH bonded to two Al, with the proton of a neighbour, an OH bonded to two Al. A second learned potential made 181 further searches for saddles and relaxed 200 poses of the adsorbed gas. The path that is given began as the second potential's proposal. 8 of the lowest paths were then tried in DFT. The record gives one that runs downhill from the gas if there is one, and otherwise the lowest, preferring those without side reactions. Each saddle has a negative curvature in DFT, and was followed down on both sides. A lower path, or another reaction altogether, may exist. Any barrier between the gas and the path's start wasn't searched for in DFT.", "zero_point_terms": "They are harmonic, from the vibrations of 17 atoms at and around the reacting bonds, with all the others held. Each is for r²SCAN+rVV10's own states, and needn't suit a method whose value is between others. None is given for a value whose free molecule isn't wholly among those atoms.", "warnings": "The optimiser's points go through the program's interface for dynamics, which can warn of a trajectory's energy whenever the search jumps to an unrelated structure. A real change of electronic state at a given structure shows against its single point, and is then listed as a doubt."}, "known_errors": ["This sort of step missed our check against measurements. Against 4 measured apparent activation energies, of silanes with silica's OH and of water with Al–CH₃, with zero-point terms added, r²SCAN+rVV10 was off by 0.27 eV on average (31% of their mean size), and too low in 2. On the same structures the error was 0.26 eV (30%) in HSE06-D3(BJ), 0.28 eV (33%) in rev-vdW-DF2, 0.48 eV (56%) in RPBE. Of 5 differences over 0.3 eV between those cases, r²SCAN+rVV10 had the right sign in 3, and was off by 0.45 eV (55%) on average. One reference was measured in supercritical CO₂, and one is our slope through two measured rates. No barrier of a metal precursor, or on a nitride, was checked. As a rough test of energies, one molecule's ligand exchanges in r²SCAN+rVV10 released this share of a whole cycle's measured heat, which includes the film's condensation: 72% for Al₂O₃.", "In 97 random steps of this kind, searched with one potential, a second search with twice the tries found a path more than 0.1 eV lower, or one with no barrier, in 16, where barriers averaged 0.9 eV. Three slower ones hadn't ended, and neither search can find a mechanism that wasn't among its routes.", "On our structures, mostly of non-metals, VASP's single points repeated 133 of r²SCAN+rVV10's barriers to 0.008 eV on average (1% of their mean size), and 159 reaction energies to 0.012 eV (1%). A finer k-mesh moved such values by under 0.01 eV on average (under 1%), and by 0.17 eV at most.", "Energies are electronic ones, extrapolated to no smearing, with no zero-point, thermal or entropy terms and no spin–orbit coupling. They hold for this slab and coverage, and the slab's size wasn't varied for this case."], "reacting_bonds": {"site_and_mechanism": "at an OH bonded to two Al, with the proton of a neighbour, an OH bonded to two Al", "bonds_to_form": ["H144–N162", "Si155–O128"], "bonds_to_break": ["O124–H144"], "pairs_that_the_search_drew_together": ["H151–O124"], "bonds_free_to_break_or_stay": ["Si155–N162", "O128–H151"]}, "outcome": "Two saddles were found on the path.", "values": [{"quantity": "barrier", "definition": "The energy of saddle 2 less that of the adsorbed complex. It's the path's largest rise from a minimum to a later saddle. The path itself starts 0.11 eV above the latter, and no barrier between those two was calculated.", "eV": {"r²SCAN+rVV10": 0.98, "HSE06-D3(BJ)": 0.98, "rev-vdW-DF2": 0.94, "RPBE": 1.31, "ωB97M-V": 1.17}, "agreement": "The slab's 4 methods with dispersion span 0.23 eV, or 23% of r²SCAN+rVV10's value.", "zero_point_term_to_add_eV": {"r²SCAN+rVV10": -0.1}}, {"quantity": "saddle's energy from the gas", "definition": "The energy of saddle 2 less that of the reactants apart. It's negative where the saddle lies below the gas's level.", "eV": {"r²SCAN+rVV10": 0.32, "HSE06-D3(BJ)": 0.22, "rev-vdW-DF2": 0.37, "RPBE": 1.82, "ωB97M-V": 0.44}, "agreement": "The slab's 4 methods with dispersion agree on the sign, and span 0.22 eV, or 69% of r²SCAN+rVV10's value. RPBE, without dispersion, has the same sign as r²SCAN+rVV10."}, {"quantity": "reverse barrier", "definition": "The energy of saddle 2 less that of the path's end. It's the largest such rise on the way back from the path's end.", "eV": {"r²SCAN+rVV10": 1.54, "HSE06-D3(BJ)": 1.56, "rev-vdW-DF2": 1.42, "RPBE": 1.68, "ωB97M-V": 1.74}, "agreement": "The slab's 4 methods with dispersion span 0.32 eV, or 21% of r²SCAN+rVV10's value.", "zero_point_term_to_add_eV": {"r²SCAN+rVV10": -0.14}}, {"quantity": "largest rise", "definition": "Each method's own largest rise from one state to a later one, between the reactants and the products, among the states that it calculated. In r²SCAN+rVV10 it's from the adsorbed complex to saddle 2.", "eV": {"r²SCAN+rVV10": 0.98, "HSE06-D3(BJ)": 0.98, "rev-vdW-DF2": 0.94, "RPBE": 1.82, "ωB97M-V": 1.17}, "agreement": "The slab's 4 methods with dispersion span 0.23 eV, or 23% of r²SCAN+rVV10's value.", "zero_point_term_to_add_eV": {"r²SCAN+rVV10": -0.1}}, {"quantity": "adsorption energy", "definition": "The energy of the adsorbed complex less that of the reactants apart. It's negative where the gas binds, before it reacts. Only places near the reacting sites were searched.", "eV": {"r²SCAN+rVV10": -0.66, "HSE06-D3(BJ)": -0.76, "rev-vdW-DF2": -0.57, "RPBE": 0.5, "ωB97M-V": -0.74}, "agreement": "The slab's 4 methods with dispersion agree on the sign, and span 0.19 eV, or 29% of r²SCAN+rVV10's value. RPBE, without dispersion, has the opposite sign to r²SCAN+rVV10."}, {"quantity": "reaction energy", "definition": "The energy of the products apart less that of the reactants apart. It's negative where the step releases energy. The surface after was relaxed from this path's end, and may not be in its lowest form.", "eV": {"r²SCAN+rVV10": -0.66, "HSE06-D3(BJ)": -0.71, "rev-vdW-DF2": -0.57, "RPBE": -0.29, "ωB97M-V": -0.66}, "agreement": "The slab's 4 methods with dispersion agree on the sign, and span 0.14 eV, or 21% of r²SCAN+rVV10's value. RPBE, without dispersion, has the same sign as r²SCAN+rVV10."}, {"quantity": "reaction energy to the lowest product found", "definition": "The same equation's energy, to the lowest product of a separate search over sites and conformers, which a learned potential proposed and DFT relaxed. No path to that product was calculated. This case's series take this value. Its route or site, before it relaxed: at an OH bonded to two Al, with that group's own hydrogen. In it O114 is bonded to Si155, Al110 and Al100; Si155 is bonded to H156, H157, H158 and O114.", "eV": {"r²SCAN+rVV10": -0.86, "HSE06-D3(BJ)": -0.91, "rev-vdW-DF2": -0.79, "RPBE": -0.52, "ωB97M-V": -0.86}, "agreement": "The slab's 4 methods with dispersion agree on the sign, and span 0.12 eV, or 14% of r²SCAN+rVV10's value. RPBE, without dispersion, has the same sign as r²SCAN+rVV10."}, {"quantity": "reaction energy before anything leaves", "definition": "The energy of the path's end less that of the reactants apart.", "eV": {"r²SCAN+rVV10": -1.22, "HSE06-D3(BJ)": -1.34, "rev-vdW-DF2": -1.06, "RPBE": 0.14, "ωB97M-V": -1.31}, "agreement": "The slab's 4 methods with dispersion agree on the sign, and span 0.28 eV, or 23% of r²SCAN+rVV10's value. RPBE, without dispersion, has the opposite sign to r²SCAN+rVV10."}, {"quantity": "desorption energy of what leaves", "definition": "The energy of the products apart less that of the path's end. It includes the surface's relaxation afterwards, and no barrier to it was searched for.", "eV": {"r²SCAN+rVV10": 0.56, "HSE06-D3(BJ)": 0.63, "rev-vdW-DF2": 0.49, "RPBE": -0.43, "ωB97M-V": 0.65}, "agreement": "The slab's 4 methods with dispersion agree on the sign, and span 0.16 eV, or 29% of r²SCAN+rVV10's value. RPBE, without dispersion, has the opposite sign to r²SCAN+rVV10."}], "rate_constants": {"about": "log₁₀ of rates in s⁻¹ over one saddle at one site, by harmonic transition-state theory. Each takes its method's energies, and r²SCAN+rVV10's quantum vibrations of the atoms that the zero-point terms cover, with those under 50 cm⁻¹ raised to that. The spread is that of the methods with dispersion. It isn't the whole error, since tunnelling, other paths, anharmonic motion and the other atoms' entropy are left out. None is given where a barrier is too low for the theory, or from a molecule that the method binds by under 3kT. They haven't been checked against measurements, and aren't rates of growth or etching.", "tables": [{"of": "From the adsorbed complex over saddle 2. The molecule can desorb instead, so this doesn't rank gases by how readily they react.", "rates": [{"celsius": 100, "log10_per_second": {"r²SCAN+rVV10": 0.3, "HSE06-D3(BJ)": 0.3, "rev-vdW-DF2": 0.8, "RPBE": null, "ωB97M-V": -2.3}, "spread_in_decades": 3.1}, {"celsius": 200, "log10_per_second": {"r²SCAN+rVV10": 2.8, "HSE06-D3(BJ)": 2.7, "rev-vdW-DF2": 3.2, "RPBE": null, "ωB97M-V": 0.7}, "spread_in_decades": 2.5}, {"celsius": 300, "log10_per_second": {"r²SCAN+rVV10": 4.4, "HSE06-D3(BJ)": 4.4, "rev-vdW-DF2": 4.7, "RPBE": null, "ωB97M-V": 2.7}, "spread_in_decades": 2.0}, {"celsius": 400, "log10_per_second": {"r²SCAN+rVV10": 5.5, "HSE06-D3(BJ)": 5.5, "rev-vdW-DF2": 5.8, "RPBE": null, "ωB97M-V": 4.0}, "spread_in_decades": 1.8}]}, {"of": "Backwards from the path's end over saddle 2. The molecule can desorb instead, so this doesn't rank gases by how readily they react.", "rates": [{"celsius": 100, "log10_per_second": {"r²SCAN+rVV10": -6.8, "HSE06-D3(BJ)": -7.0, "rev-vdW-DF2": -5.2, "RPBE": null, "ωB97M-V": -9.5}, "spread_in_decades": 4.3}, {"celsius": 200, "log10_per_second": {"r²SCAN+rVV10": -2.8, "HSE06-D3(BJ)": -3.0, "rev-vdW-DF2": -1.5, "RPBE": null, "ωB97M-V": -4.9}, "spread_in_decades": 3.4}, {"celsius": 300, "log10_per_second": {"r²SCAN+rVV10": -0.2, "HSE06-D3(BJ)": -0.4, "rev-vdW-DF2": 0.8, "RPBE": null, "ωB97M-V": -2.0}, "spread_in_decades": 2.8}, {"celsius": 400, "log10_per_second": {"r²SCAN+rVV10": 1.6, "HSE06-D3(BJ)": 1.5, "rev-vdW-DF2": 2.5, "RPBE": null, "ωB97M-V": 0.1}, "spread_in_decades": 2.4}]}]}, "notes": ["Where two minima follow each other on the path, the saddle between them wasn't located. They can differ in conformation or in bonding."], "states": {"about": "All of these are r²SCAN+rVV10's, unless a key names another method. An atom's number is its place in the cell, and a bonded neighbour is any atom within about 1.3 times the sum of the covalent radii, which at a saddle can be a mere contact. Energies count from the surface before the step, with any arriving gas far away. An imaginary wavenumber is from DFT's curvature along a direction that the optimiser's model gave, so its size is a lower limit. Stiff vibrations are the harmonic ones above 1300 cm⁻¹, of the atoms around the reacting bonds alone. A slab's gap and edges are those of the whole thin slab at its k-points, surface states and underside included, so they aren't the material's own. Where a molecule has no bound empty level, its LUMO is a state of its box. The dipole is the whole cell's, and is positive where its positive end is on top.", "in_order": [{"state": "the surface before the step", "is": "a minimum", "lengths_Å": {"O124–H144": 0.96, "H151–O124": 2.08, "O128–H151": 0.97}, "stiff_vibrations_per_cm": [3614, 3893], "bonded_neighbours_Å": {"O124": "H144 0.96, Al110 1.82, Al103 1.93", "O128": "H151 0.97, Al109 1.82, Al100 1.93", "H144": "O124 0.96", "H151": "O128 0.97"}, "bader_charges_e": {"O124": -1.44, "O128": -1.5, "H144": 0.57, "H151": 0.62}, "gap_eV": {"r²SCAN+rVV10": 5.0, "HSE06-D3(BJ)": 5.69}, "band_edges_from_the_vacuum_eV": {"r²SCAN+rVV10": {"highest_filled": -5.57, "lowest_empty": -0.57}, "HSE06-D3(BJ)": {"highest_filled": -6.32, "lowest_empty": -0.63}}, "dipole_e_Å": 0.84}, {"state": "the arriving gas", "is": "a molecule of SiC₆H₁₇N", "lengths_Å": {"Si155–N162": 1.72}, "stiff_vibrations_per_cm": [1375, 1408, 2146, 2210, 2216, 3000, 3030], "bonded_neighbours_Å": {"Si155": "H157 1.48, H158 1.48, H156 1.49, N162 1.72", "N162": "C160 1.47, C163 1.47, Si155 1.72"}, "bader_charges_e": {"Si155": 2.9, "N162": -1.54}, "homo_lumo_gap_eV": {"r²SCAN+rVV10": 4.97, "HSE06-D3(BJ)": 5.33}}, {"state": "the adsorbed complex", "is": "a minimum off the path, the lowest that was found with the gas whole, which may lie at another site", "energy_eV": -0.66, "lengths_Å": {"Si155–N162": 1.74, "N162–H144": 2.25, "H158–H135": 1.99}, "bonded_neighbours_Å": {"H135": "O114 0.96", "H144": "O124 0.97", "Si155": "H157 1.48, H158 1.49, H156 1.49, N162 1.74", "H158": "Si155 1.49", "N162": "C163 1.48, C160 1.49, Si155 1.74"}, "bader_charges_e": {"H135": 0.56, "H144": 0.58, "Si155": 2.89, "H158": -0.7, "N162": -1.52, "sum over the atoms from the gas": 0.02}, "gap_eV": {"r²SCAN+rVV10": 4.7, "HSE06-D3(BJ)": 5.26}, "dipole_e_Å": 0.86}, {"state": "the path's start", "is": "a minimum", "energy_eV": -0.55, "lengths_Å": {"H144–N162": 2.64, "Si155–O128": 3.63, "O124–H144": 0.96, "H151–O124": 2.08, "Si155–N162": 1.73, "O128–H151": 0.97}}, {"state": "intermediate 1", "is": "a minimum", "energy_eV": -0.56, "lengths_Å": {"H144–N162": 2.72, "Si155–O128": 3.48, "O124–H144": 0.96, "H151–O124": 2.07, "Si155–N162": 1.73, "O128–H151": 0.97}}, {"state": "saddle 1", "is": "a saddle", "energy_eV": -0.08, "lengths_Å": {"H144–N162": 3.14, "Si155–O128": 2.18, "O124–H144": 0.96, "H151–O124": 2.08, "Si155–N162": 1.75, "O128–H151": 0.98}, "angles_deg": {"O124–H144–N162": 131, "Si155–N162–H144": 81, "N162–Si155–O128": 134, "H151–O128–Si155": 97}, "imaginary_wavenumber_per_cm": 72, "bonded_neighbours_Å": {"O124": "H144 0.96, Al110 1.82, Al103 1.93", "O128": "H151 0.98, Al109 1.87, Al100 2.05, Si155 2.18", "H144": "O124 0.96", "H151": "O128 0.98", "Si155": "H157 1.50, H158 1.51, H156 1.51, N162 1.75, O128 2.18", "N162": "C160 1.47, C163 1.48, Si155 1.75"}, "bader_charges_e": {"O124": -1.44, "O128": -1.5, "H144": 0.57, "H151": 0.63, "Si155": 2.93, "N162": -1.49}, "gap_eV": {"r²SCAN+rVV10": 4.22, "HSE06-D3(BJ)": 4.74}, "dipole_e_Å": 0.64}, {"state": "intermediate 2", "is": "a minimum", "energy_eV": -0.11, "lengths_Å": {"H144–N162": 2.74, "Si155–O128": 1.92, "O124–H144": 0.96, "H151–O124": 2.11, "Si155–N162": 1.76, "O128–H151": 0.99}}, {"state": "saddle 2", "is": "a saddle", "energy_eV": 0.32, "lengths_Å": {"H144–N162": 2.32, "Si155–O128": 1.8, "O124–H144": 0.97, "H151–O124": 1.2, "Si155–N162": 1.78, "O128–H151": 1.3}, "angles_deg": {"O124–H144–N162": 137, "Si155–N162–H144": 89, "N162–Si155–O128": 121, "H151–O128–Si155": 99}, "imaginary_wavenumber_per_cm": 871, "bonded_neighbours_Å": {"O124": "H144 0.97, H151 1.20, Al110 1.90, Al103 2.17", "O128": "Si155 1.80, Al109 1.91, Al100 2.11", "H144": "O124 0.97", "H151": "O124 1.20", "Si155": "H156 1.52, H157 1.54, H158 1.57, N162 1.78, O128 1.80", "N162": "C160 1.48, C163 1.49, Si155 1.78"}, "bader_charges_e": {"O124": -1.39, "O128": -1.61, "H144": 0.6, "H151": 0.64, "Si155": 3.01, "N162": -1.45}, "gap_eV": {"r²SCAN+rVV10": 4.34, "HSE06-D3(BJ)": 4.88}, "dipole_e_Å": 0.42}, {"state": "the path's end", "is": "a minimum", "energy_eV": -1.22, "lengths_Å": {"H144–N162": 1.02, "Si155–O128": 1.62, "O124–H144": 2.5, "H151–O124": 0.97, "Si155–N162": 3.65, "O128–H151": 2.3}, "bonded_neighbours_Å": {"O124": "H151 0.97, Al110 1.81, Al103 1.90", "O128": "Si155 1.62, Al109 1.83, Al100 1.98", "H144": "N162 1.02", "H151": "O124 0.97", "Si155": "H157 1.48, H158 1.49, H156 1.49, O128 1.62", "N162": "H144 1.02, C160 1.46, C163 1.47"}, "bader_charges_e": {"O124": -1.49, "O128": -1.7, "H144": 0.38, "H151": 0.61, "Si155": 2.96, "N162": -1.06}, "gap_eV": {"r²SCAN+rVV10": 4.28, "HSE06-D3(BJ)": 4.91}, "dipole_e_Å": 0.62}, {"state": "the surface after the step", "is": "a minimum", "lengths_Å": {"Si155–O128": 1.62, "H151–O124": 0.97, "O128–H151": 2.29}, "stiff_vibrations_per_cm": [2126, 2177, 2235, 3686], "bonded_neighbours_Å": {"O124": "H151 0.97, Al110 1.81, Al103 1.90", "O128": "Si155 1.62, Al109 1.84, Al100 1.99", "H151": "O124 0.97", "Si155": "H157 1.48, H156 1.49, H158 1.50, O128 1.62"}, "bader_charges_e": {"O124": -1.49, "O128": -1.7, "H151": 0.61, "Si155": 2.96}, "gap_eV": {"r²SCAN+rVV10": 5.14, "HSE06-D3(BJ)": 5.83}, "band_edges_from_the_vacuum_eV": {"r²SCAN+rVV10": {"highest_filled": -5.8, "lowest_empty": -0.66}, "HSE06-D3(BJ)": {"highest_filled": -6.55, "lowest_empty": -0.72}}, "dipole_e_Å": 0.66}, {"state": "the leaving gas", "is": "a molecule of C₆H₁₅N", "lengths_Å": {"H144–N162": 1.02}, "stiff_vibrations_per_cm": [1308, 1337, 1346, 1493, 2902, 3013, 3470], "bonded_neighbours_Å": {"H144": "N162 1.02", "N162": "H144 1.02, C160 1.46, C163 1.46"}, "bader_charges_e": {"H144": 0.33, "N162": -1.04}, "homo_lumo_gap_eV": {"r²SCAN+rVV10": 5.03, "HSE06-D3(BJ)": 5.45}}]}, "structures": {"about": "Positions in Å of the reacting groups and the atoms that hold them, with the vacuum along +z. The slab is periodic in its plane, so two bonded atoms may be printed a cell apart. The minima and saddles are r²SCAN+rVV10's.", "the path's start": "Al100 1.80 5.19 11.39; Al103 5.39 8.30 11.39; Al109 3.57 3.13 11.72; Al110 2.68 7.80 11.73; O124 4.21 7.33 12.59; O128 3.17 4.65 12.62; H144 4.37 7.58 13.50; H151 3.92 5.27 12.65; Si155 3.70 5.97 15.96; H156 3.29 5.28 17.22; H157 4.76 5.15 15.34; H158 2.48 6.01 15.11; C159 3.59 9.98 15.74; C160 3.18 8.63 16.31; C161 2.71 8.77 17.76; N162 4.23 7.60 16.14; C163 5.51 7.87 16.83; C164 5.73 6.99 18.07; C165 6.69 7.74 15.87; H166 4.42 10.43 16.28; H167 3.85 9.90 14.68; H168 2.75 10.68 15.82; H169 2.33 8.28 15.71; H170 3.51 9.14 18.40; H171 2.37 7.81 18.16; H172 1.87 9.47 17.83; H173 5.48 8.91 17.18; H174 5.85 5.94 17.79; H175 4.88 7.05 18.76; H176 6.63 7.29 18.60; H177 6.60 8.42 15.03; H178 7.64 7.93 16.38; H179 6.73 6.73 15.45", "saddle 1": "Al100 1.77 5.20 11.37; Al103 5.39 8.29 11.39; Al109 3.58 3.10 11.71; Al110 2.68 7.80 11.72; O124 4.21 7.31 12.57; O128 3.24 4.65 12.70; H144 4.38 7.50 13.49; H151 4.01 5.24 12.58; Si155 3.26 4.67 14.88; H156 2.68 3.33 15.27; H157 4.66 4.24 14.58; H158 1.95 5.37 14.61; C159 3.26 8.28 16.33; C160 2.77 6.86 16.59; C161 2.39 6.65 18.06; N162 3.71 5.85 16.09; C163 5.00 5.80 16.81; C164 5.15 4.52 17.62; C165 6.24 6.01 15.92; H166 4.23 8.47 16.80; H167 3.36 8.47 15.26; H168 2.56 9.01 16.73; H169 1.86 6.72 16.01; H170 3.25 6.80 18.72; H171 2.01 5.64 18.22; H172 1.62 7.36 18.35; H173 4.99 6.63 17.51; H174 5.16 3.65 16.96; H175 4.32 4.40 18.32; H176 6.08 4.52 18.19; H177 6.07 6.78 15.16; H178 7.09 6.31 16.54; H179 6.52 5.09 15.41", "saddle 2": "Al100 1.74 5.20 11.36; Al103 5.43 8.28 11.33; Al109 3.60 3.18 11.73; Al110 2.63 7.79 11.70; O124 4.14 7.08 12.60; O128 3.28 4.77 12.74; H144 4.30 7.21 13.56; H151 3.90 5.90 12.58; Si155 3.25 4.70 14.53; H156 2.70 3.39 15.07; H157 4.70 4.15 14.53; H158 1.81 5.31 14.53; C159 3.49 8.53 15.91; C160 2.87 7.13 15.96; C161 2.26 6.86 17.34; N162 3.81 6.08 15.52; C163 4.98 5.93 16.42; C164 4.91 4.69 17.31; C165 6.34 6.02 15.73; H166 4.35 8.64 16.57; H167 3.81 8.78 14.89; H168 2.75 9.28 16.21; H169 2.05 7.13 15.25; H170 3.01 6.87 18.13; H171 1.77 5.88 17.34; H172 1.51 7.62 17.58; H173 4.93 6.79 17.10; H174 4.99 3.78 16.71; H175 3.97 4.64 17.86; H176 5.73 4.69 18.03; H177 6.35 6.79 14.96; H178 7.11 6.26 16.47; H179 6.62 5.07 15.28", "the path's end": "Al100 1.78 5.18 11.42; Al103 5.39 8.30 11.40; Al109 3.58 3.11 11.71; Al110 2.71 7.78 11.72; O124 4.24 7.39 12.61; O128 3.17 4.59 12.70; H144 3.11 8.30 14.64; H151 4.51 6.46 12.67; Si155 3.29 4.60 14.32; H156 3.58 3.23 14.85; H157 4.38 5.48 14.79; H158 2.02 5.03 14.95; C159 1.51 10.18 15.79; C160 1.42 8.65 15.70; C161 0.65 8.08 16.88; N162 2.72 7.99 15.52; C163 3.70 8.18 16.60; C164 3.81 6.94 17.48; C165 5.06 8.54 16.00; H166 1.93 10.51 16.75; H167 2.16 10.57 15.00; H168 0.52 10.64 15.70; H169 0.87 8.41 14.79; H170 1.15 8.31 17.82; H171 0.55 7.00 16.79; H172 -0.35 8.52 16.92; H173 3.40 9.01 17.25; H174 4.23 6.11 16.91; H175 2.83 6.63 17.85; H176 4.46 7.13 18.34; H177 5.02 9.53 15.54; H178 5.84 8.55 16.76; H179 5.33 7.81 15.23"}, "run_times": ["search for the step's paths with the learned potential PET-MAD and D3(BJ) (179 atoms): 4,443 s on 16 vCPUs (Intel Xeon).", "first guesses at the step's saddles with the learned potential PET-MAD and D3(BJ) (179 atoms): 689 s on 16 vCPUs (AMD EPYC).", "searches for saddles and their ends with a learned potential, and not DFT, 3 runs (179 atoms): 34 to 170 s each on one shared H100.", "turning groups about their bonds, with no energies: 3 s on 4 vCPUs (Intel Xeon).", "relaxations with a learned potential, and not DFT, 2 runs (157 to 179 atoms): 30 to 39 s each on one shared H100.", "checks of the proposed structures with the learned potential PET-MAD and D3(BJ), 2 runs (179 atoms): 97 to 506 s each on 8 vCPUs (AMD EPYC).", "r²SCAN+rVV10 relaxation in our DFT code, with the learned potential PET-MAD choosing the steps, 10 runs (154 to 179 atoms): 34 to 92 s each on 16 vCPUs (AMD EPYC).", "r²SCAN+rVV10 single point in our DFT code, with a search for lower electronic states, 16 runs (154 to 179 atoms): 47 to 113 s each on 16 vCPUs (AMD EPYC, Intel Xeon).", "r²SCAN+rVV10 relaxation of a molecule in our DFT code, with the learned potential PET-MAD choosing the steps, 3 runs (22 to 25 atoms): 45 to 60 s each on 8 vCPUs (AMD EPYC).", "r²SCAN+rVV10 single point of a molecule in our DFT code, with a search for lower electronic states, 3 runs (22 to 25 atoms): 40 to 52 s each on 8 vCPUs (AMD EPYC).", "r²SCAN+rVV10 search for saddles and their ends in our DFT code, with the learned potential PET-MAD choosing the steps (179 atoms): 5,589 s on 16 vCPUs (AMD EPYC).", "search for the lowest product with the learned potential PET-MAD and D3(BJ) (179 atoms): 530 s on 16 vCPUs (AMD EPYC).", "rev-vdW-DF2 single point in our DFT code, with a search for lower electronic states, 2 runs (154 to 157 atoms): 30 to 46 s each on 16 vCPUs (AMD EPYC).", "RPBE single point in our DFT code, with a search for lower electronic states, 2 runs (154 to 157 atoms): 27 to 34 s each on 16 vCPUs (AMD EPYC).", "HSE06-D3(BJ) single point in our DFT code, with a search for lower electronic states (157 atoms): 14 s on one H200.", "ωB97M-V single point in our DFT code, with a search for lower electronic states, 2 runs (154 to 157 atoms): 21 to 22 s each on one H200.", "rev-vdW-DF2 single point of a molecule in our DFT code, with a search for lower electronic states, 2 runs (22 to 25 atoms): 30 to 36 s each on 8 vCPUs (AMD EPYC).", "RPBE single point of a molecule in our DFT code, with a search for lower electronic states, 2 runs (22 to 25 atoms): 18 to 23 s each on 8 vCPUs (AMD EPYC).", "HSE06-D3(BJ) single point of a molecule in our DFT code, with a search for lower electronic states, 2 runs (22 to 25 atoms): 13 s each on one H200.", "ωB97M-V single point of a molecule in our DFT code, with a search for lower electronic states, 2 runs (22 to 25 atoms): 14 to 18 s each on one H200.", "HSE06-D3(BJ) single point in our DFT code, with a search for lower electronic states (154 atoms): 18 s on one H100.", "rev-vdW-DF2 single points on 5 structures in our DFT code, with a search for lower electronic states (179 atoms): 278 s on 16 vCPUs (AMD EPYC).", "RPBE single points on 5 structures in our DFT code, with a search for lower electronic states (179 atoms): 146 s on 16 vCPUs (AMD EPYC).", "HSE06-D3(BJ) single points on 5 structures in our DFT code, with a search for lower electronic states (179 atoms): 62 s on one H200.", "ωB97M-V single points on 5 structures in our DFT code, with a search for lower electronic states (179 atoms): 107 s on one H200.", "r²SCAN+rVV10 force constants by finite differences in our DFT code, 6 runs (154 to 179 atoms): 337 to 1,137 s each on 16 vCPUs (AMD EPYC, Intel Xeon).", "r²SCAN+rVV10 force constants by finite differences in our DFT code, 2 runs (22 to 25 atoms): 236 to 403 s each on 8 vCPUs (AMD EPYC)."]}